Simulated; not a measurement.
{"material": "amorphous In₉₀W₁₀ oxide", "nominal_atomic_percent": {"In": 33.96, "O": 62.26, "W": 3.77}, "how_its_cells_were_made": "The learned potential PET-MAD-S 1.6 cooled 6 melts of about 100 atoms (starting temperature 3000 to 3800 K) at 66 to 84 K/ps, with its pressure corrected to DFT's, to 45% of their starting temperature, and then to 300 K in a few ps. VASP, in r²SCAN+rVV10 without spin, then relaxed each glass's atoms and volume at 0 K. Springs kept the hot anions from pairing. So fast a quench leaves more disorder than a real glass has, and the composition may really crystallise or unmix.", "cell": "Number 4 of 6. One cell's values scatter about the glass's.", "atoms_in_the_cell": {"In": 34, "O": 60, "W": 3}, "structure": {"method": "A learned potential's quench, last relaxed in r²SCAN+rVV10 by our DFT code.", "cubic_cell_side_angstrom": 10.809, "positions_angstrom": {"In": [[1.11, 3.24, 4.85], [8.28, 0.56, 10.65], [0.3, 1.95, 7.96], [10.21, 8.36, 1.76], [3.27, 6.0, 5.46], [7.26, 2.15, 2.48], [5.54, 9.4, 9.19], [3.01, 3.83, 7.66], [7.65, 5.38, 2.1], [8.29, 3.16, 5.83], [6.09, 5.51, 8.09], [3.13, 0.92, 9.87], [0.49, 8.8, 6.3], [4.9, 0.36, 1.7], [1.67, 6.26, 2.47], [10.08, 3.26, 2.15], [6.19, 2.01, 8.27], [3.0, 0.27, 6.71], [4.33, 3.54, 3.39], [6.13, 6.25, 4.54], [5.19, 3.6, 0.01], [8.49, 0.12, 7.21], [10.72, 5.48, 7.67], [8.14, 7.82, 6.85], [8.09, 7.55, 10.08], [1.7, 1.21, 2.13], [9.92, 5.93, 4.5], [7.0, 8.67, 2.05], [1.63, 4.17, 10.44], [6.23, 0.15, 4.89], [8.51, 4.09, 9.65], [4.86, 6.55, 0.67], [2.56, 8.95, 0.64], [0.03, 9.84, 9.35]], "O": [[2.61, 2.43, 3.59], [8.08, 6.53, 3.86], [7.06, 0.05, 8.89], [9.59, 9.18, 7.71], [10.27, 10.17, 5.07], [4.82, 3.63, 8.62], [3.98, 1.97, 0.68], [4.46, 7.67, 4.83], [10.78, 1.77, 3.68], [8.13, 0.9, 4.09], [5.99, 3.87, 1.98], [9.08, 1.45, 1.66], [8.76, 9.48, 2.88], [10.1, 7.04, 6.3], [0.25, 10.39, 2.32], [9.76, 0.85, 9.17], [6.17, 8.25, 0.17], [3.52, 7.41, 10.13], [9.64, 1.7, 6.52], [3.38, 7.92, 2.37], [6.87, 0.06, 1.31], [1.23, 8.11, 8.94], [0.95, 2.81, 1.01], [0.22, 7.41, 3.49], [3.13, 5.35, 3.48], [10.52, 3.77, 8.98], [3.8, 8.88, 7.98], [3.07, 10.43, 2.46], [6.82, 1.6, 6.32], [0.36, 4.65, 3.28], [5.46, 1.61, 3.41], [7.06, 2.49, 10.25], [1.81, 5.5, 8.8], [4.17, 10.49, 5.16], [4.99, 4.59, 5.14], [1.53, 10.62, 10.68], [8.96, 4.4, 0.84], [1.19, 10.51, 7.54], [7.36, 9.58, 6.0], [4.05, 6.06, 7.59], [7.05, 6.14, 6.36], [1.08, 7.45, 0.85], [4.23, 10.09, 10.71], [4.4, 0.76, 8.2], [3.48, 4.87, 0.55], [9.3, 9.29, 10.71], [2.02, 2.15, 6.51], [8.28, 3.67, 3.64], [5.94, 6.68, 2.44], [2.1, 9.11, 4.72], [10.07, 4.32, 5.9], [1.83, 4.71, 6.18], [2.1, 2.56, 9.13], [7.48, 3.77, 7.79], [8.49, 7.19, 1.28], [6.74, 7.8, 8.46], [2.03, 7.35, 6.63], [5.52, 9.57, 3.29], [6.31, 5.41, 10.25], [9.0, 6.09, 8.88]], "W": [[3.66, 9.06, 3.88], [9.74, 0.14, 3.57], [2.8, 7.4, 8.39]]}}, "density": {"method": "The volume that VASP's r²SCAN+rVV10 gave after the learned potential's quench.", "known_error": "It was 4% from the measured density (root mean square) in 45 oxide glasses and dense films.", "g_per_cm3": 7.12}, "thermal_conductivity": {"method": "Calculated by the harmonic theory of Allen and Feldman, in r²SCAN+rVV10 without spin, by our plane-wave PAW DFT code. That relaxed the cell's atoms again at its volume, to 0.003 eV/Å, and found its force constants by perturbation theory, at 500 eV and Γ. They were interpolated to 4×4×4 wavevectors, with the long-ranged forces of the Born charges. A mode's diffusivity sums its couplings to the others by the heat flux, and we gave that sum's delta function a Gaussian's standard deviation of 1 meV, which is four spacings of the lower half of the modes. The modes have Bose–Einstein statistics, and the structure is frozen at every temperature. Anharmonicity, the long free paths of sound waves, any electrons' heat and a film's interfaces are left out.", "known_error": "It usually reads low, and it failed its check on films. For about 55 bulk oxide glasses at room temperature, it gave a median 0.8 of the measured value, and 0.65 to 1.1 for eight in ten. About a quarter of those were measured as diffusivities, which we multiplied by our own heat capacities. For 19 oxide and nitride films the median was 0.8 too, but that range was 0.5 to 1.6, and it predicted the changes between one laboratory's films no better than assuming none. In–Zn and In–Ga–Zn oxides read 0.45 to 0.75, and no oxide of Hf or Zr could be checked. Other temperatures are nearly unchecked, and the cold values can be much lower still, as Si₃N₄'s was at 100 K.", "at_300_k_w_per_m_k": 0.782, "along_x_y_and_z_at_300_k_w_per_m_k": [0.771, 0.801, 0.775], "by_temperature_w_per_m_k": {"100 K": 0.432, "150 K": 0.572, "200 K": 0.669, "250 K": 0.736, "300 K": 0.782, "400 K": 0.837, "500 K": 0.867, "600 K": 0.884}}, "dielectric_response": {"method": "Perturbation theory in r²SCAN+rVV10 by our DFT code, on a shifted 2×2×2 mesh, with the ions' part from the harmonic modes at Γ. One soft mode can dominate that part in a cell.", "known_error": "These weren't themselves checked against measurements. In 356 oxide cells both constants were a median 2% above those of a method in VASP, whose static constant erred by about 25% against measured oxides. That one was 1.6 to 1.8 times too high for five of nine films with much La or Zr, and only 0.4 to 0.6 of the four highest measured constants, those of Nb₂O₅, SrTa₂O₆, LaLuO₃ and a bismuth borate.", "electronic_dielectric_constant": 4.64, "static_dielectric_constant": 17.2, "mean_born_charges_e": {"In": 3.35, "O": -2.23, "W": 6.65}}, "run_times": ["r²SCAN+rVV10 relaxation, perturbation theory with a field and Allen–Feldman sums in our DFT code (97 atoms): 598 s on 16 vCPUs (AMD EPYC)."]}